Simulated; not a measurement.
{"formula": "Ti2Rh", "space_group": "I4/mmm", "property": "electron–phonon coupling and superconductivity", "method": {"name": "Harmonic phonons and their coupling to the electrons by linear response in r²SCAN, without spin–orbit coupling, and then the isotropic Eliashberg equations, with an assumed μ* of 0.13, the conventional value (arXiv:cond-mat/9604124), which we take at the phonons' root mean square energy", "program": "dft", "known_error": "In our tests on 39 superconductors it gave 0.3 to 5.5 times the measured transition temperature, and typically 1.3 times, on 20 its λ was typically 1.5 times the value inferred from experiment, and a few metals that hardly superconduct, or don't, got transitions of up to 12 K."}, "notes": ["The mesh of phonons stands for a supercell 12 Å wide. The electrons' smearing of 0.4 eV, with which the phonons were calculated, can hide a weak charge-density wave. For the sums over the Fermi surface, the phonons and their coupling were interpolated onto a much denser mesh.", "A transition temperature of zero means that none was found down to 0.1 K."], "values": {"electron_phonon_coupling_lambda": 0.16, "lambda_by_the_element_that_moves": {"Ti": 0.11, "Rh": 0.05}, "three_lowest_branches_share_of_lambda_percent": 34, "most_strongly_coupled_share_of_the_zone_that_gives_half_of_lambda_percent": 39, "superconducting_temperature_K": 0.0, "superconducting_temperature_at_other_mu_star_K": {"0.10": 0, "0.16": 0}, "superconducting_temperature_anisotropic_K": 0.0, "sommerfeld_coefficient_with_phonon_enhancement_mJ_per_K2_per_mol_of_formula_units": 3.3, "states_of_both_spins_at_fermi_level_per_eV_per_atom": 0.4, "plasma_energy_eV": 4.0, "root_mean_square_fermi_speed_1e6_m_per_s": 0.49, "coupling_weighted_logarithmic_mean_phonon_energy_meV": 25, "coupling_weighted_root_mean_square_phonon_energy_meV": 28, "lambda_times_mean_square_phonon_energy_meV2": 130, "phonon_energy_below_which_half_of_lambda_lies_meV": 27, "highest_phonon_energy_meV": 44}, "measured": ["Measured on Ti2Rh (phase not stated): Sommerfeld coefficient 1.58 mJ/(K²·mol of atoms) (low-temperature specific heat)."], "structure": {"cell": {"a": 3.049, "c": 9.808}, "sites": [["Ti", "4e", 0, 0, 0.3384], ["Rh", "2a", 0, 0, 0]], "relaxed_in": "r²SCAN", "starting_structure": "a calculated one from the Materials Project"}, "ground_state": {"method": "r²SCAN", "program": "dft", "energy_above_hull_meV_per_atom": 0, "magnetic_order": "none"}, "notes_on_the_results": {"notes": ["With an eighth of the points on the mesh for the Fermi surface, λ comes out within 1%. The full mesh's density of states is within 3% of the converged one. The phonons' own mesh wasn't refined. At q = (0.5, 0, 0.5) in the reciprocal axes of the cell that is given, where a distortion would double the primitive cell, the phonons are merely interpolated, so an instability there could be missed."]}, "run_times": {"this_property": ["r²SCAN single point (3 atoms, 243 k-points): 7 s on 4 vCPUs (AMD EPYC).", "r²SCAN relaxation (3 atoms, 800 k-points, 4 steps): 16 s on 4 vCPUs (AMD EPYC).", "r²SCAN relaxation (3 atoms, 4,608 k-points, 4 steps): 11 s on 16 vCPUs (AMD EPYC).", "r²SCAN DFPT electron–phonon coupling with its ground state, Boltzmann resistivity and Eliashberg equations (3 atoms, 864 k-points, 32-point q-mesh, 16,384-point fine k- and q-mesh): 28 min on 16 vCPUs (AMD EPYC).", "Together these used 7.7 vCPU-hours."]}}